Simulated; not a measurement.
{"formula": "PdNpCl6", "space_group": "C2/m", "property": "band gap", "method": {"name": "HSE06, without phonons or spin–orbit coupling", "program": "dft", "known_error": "We have no test on such magnets, and in our tests on four magnetic dioxides of actinides HSE06 missed the measured gap by 0.3 eV on average."}, "notes": ["Whether the gap is direct is judged in the zone of the magnetic cell, which is twice as large as the crystal's primitive cell and folds its bands.", "Spin–orbit coupling, which is left out, splits a partly filled f shell, and may change this gap markedly.", "The remaining notes are on the crystal's structure and ground state.", "A partly filled 5f shell has several states in r²SCAN, and a calculation can end in one that is up to 0.1 eV per atom above the lowest, with another gap and another ranking of the magnetic orders.", "The ground state's moments on neptunium are the spins alone, without the orbital moments that spin–orbit coupling brings. The real moments on neptunium, and their order, may be quite different, or they may vanish.", "r²SCAN puts the filled 5f levels of neptunium too high and the empty ones too low, so the real gap may be much wider than r²SCAN's, as it was by 1.5 to 2 eV in our tests of three dioxides.", "r²SCAN+rVV10 can choose the wrong magnetic order, or give one to a crystal that really has none."], "structure": {"cell": {"a": 6.648, "b": 10.507, "c": 7.267, "beta": 122.39}, "sites": [["Pd", "2a", 0, 0, 0], ["Np", "2c", 0, 0, 0.5], ["Cl", "4i", 0.4477, 0, 0.7268], ["Cl", "8j", 0.011, 0.1631, 0.224]], "relaxed_in": "r²SCAN+rVV10", "starting_structure": "a calculated one from the Alexandria database"}, "values": {"band_gap_eV": 2.57, "gap_type": "direct", "least_direct_gap_eV": 2.57, "band_gap_with_spin_orbit_eV": null}, "ground_state": {"method": "r²SCAN+rVV10", "program": "dft", "energy_above_hull_meV_per_atom": 38, "band_gap_eV": 1.21, "band_gap_with_spin_orbit_eV": 1.13, "magnetic_order": "antiferromagnetic"}, "notes_on_the_results": {"notes": ["HSE06 with spin–orbit coupling isn't set up here for magnets. The change that the coupling makes in r²SCAN+rVV10 would leave a gap of 2.49 eV, but what it does to this partly filled shell there needn't hold in HSE06."]}, "run_times": {"this_property": ["HSE06 single point with band energies (16 atoms, 24 k-points, bands at 6 k-points, spin-polarised): 11 min on 16 vCPUs (Intel Xeon).", "HSE06 single point with band energies (16 atoms, 24 k-points, bands at 6 k-points, spin-polarised): 4.6 min on 32 vCPUs (Intel Xeon).", "PBEsol+U single point, 2 runs (16 atoms, 9 k-points, spin-polarised): 18 s to 2.1 min each on 4 vCPUs (Intel Xeon).", "PBEsol+U search for the lowest filling of the orbitals (16 atoms, 9 k-points, spin-polarised, light settings): 6.0 min on 4 vCPUs (Intel Xeon).", "Together these used 6.0 vCPU-hours."]}}